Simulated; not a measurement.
{"title": "A matched pair for the selective deposition of Mo: Mo(NMe₂)₄, with no inhibitor, on oxidised TiN and on SiO₂", "precursor": "Mo(NMe₂)₄ [tetrakis(dimethylamido)molybdenum]", "co-reactant": "H₂ [hydrogen]", "series": ["Selective deposition: Mo(NMe₂)₄ [tetrakis(dimethylamido)molybdenum], with no inhibitor, on two surfaces. The first is each member in turn, and the second is amorphous SiO₂ with 4.1 OH per nm²", "Selective deposition: each precursor, with no inhibitor, on two surfaces. The first is TiN(111), with a full layer of O in the places of the next N, and H on one O in three, and the second is amorphous SiO₂ with 4.1 OH per nm²"], "method": "Plane-wave PAW DFT, on periodic slabs. Learned potentials quenched any glass and proposed the poses and paths, and r²SCAN+rVV10 refined the lowest, so it gives the structures, bond lengths and charges. The other functionals' energies are single points on those structures, with hybrids only where the slab has a gap. A lower pose or path may exist, and only a few sorts of first reaction were searched.", "known_errors": "Such calculations failed our test of whether they predict a measured selectivity. A kinetic rule, which we fixed beforehand, turned their energies into a call of growth on one surface, on the other, or with no selectivity. It was right for 22 of 50 published cases (44%), where always saying “no selectivity” is right for 25. Of the 25 selective cases it got 6 and had 3 backwards, and it called 9 of the other 25 selective. Where all the functionals agreed it was right for 19 of 38. On 24 further cases it got 11, as does that same guess. This tests the slabs, the energies and that rule together, and says nothing of any one energy's accuracy. The simpler comparisons of rates that are given here weren't tested themselves, and neither they nor the methods' agreement should be read as a forecast of whether or where a film grows. Each surface is one small, ideal patch, which is taken to stay as it is. A rate is that of the most reactive site that was found, however scarce, so a face with few such sites can seem as reactive as one with many. Steps, grain boundaries, dirt, later reactions, the precursor's decomposition in the gas and the growth of nuclei are left out, so a ratio of first steps' rates isn't a film's selectivity. This method's transition states missed our check against measurements: r²SCAN+rVV10 put 18 of 19, mostly of small molecules on silicon and metals, lower against the gas than experiments do, and was off by 0.38 eV on average (76% of their mean size, or 3.7 decades in a rate at 250 °C), and rev-vdW-DF2 by 0.30 eV (59%). A second check judged r²SCAN+rVV10's mean errors by pass marks that we fixed beforehand. Its measurements are mostly of small molecules, and its desorptions mostly of weakly bound ones, near 200 K. The 55 free-energy barriers to desorption from metals were 22% off, mostly too high, which passes, but is no better than guessing one value for all (rev-vdW-DF2 was 30% off, mostly too low, and misses). Without Au and Ag r²SCAN+rVV10's error is 32%, which would miss. The 31 on bare oxides and graphite were 18% off, which passes (rev-vdW-DF2 was 29% off, and misses). The 20 prefactors of desorption were 1.5 decades off, mostly too high, which only just passes, but is no better than guessing one value for all. The 16 free-energy barriers to a first reaction on metals were 26% off, mostly too low, which misses (rev-vdW-DF2 was 26% off, mostly too low, and misses). The 14 free-energy barriers to a layer's decomposition on metals were 51% off, mostly too high, which misses, and is no better than guessing one value for all (rev-vdW-DF2 was 50% off, and misses). The worst was four times too high, in a perfect layer that left its fragments no free site, and 3 more layers gave no value. The 10 chances that a precursor reacts at a collision were 4.2 decades off, too high in 8, which misses, and is no better than guessing one value for all (rev-vdW-DF2 was 4.0 decades off, too high in 8, and misses). About half of those references are our estimates from the dose that saturates a face, whereas the calculation is for its best site. The 12 chances that H₂ or CH₄ reacts at a collision with a metal were 1.6 decades off, too high in 12, which passes (rev-vdW-DF2 was 1.0 decades off, too high in 10, and passes). The 43 full layers' densities were 27% off, which misses. On metals the outcome was right for 42 of 43 molecules that react on heating, and 18 of 27 that leave whole, which misses. Another 5 of its slowest cases hadn't ended. No rate was checked for a precursor of Mo, Ru or Hf, on a native oxide, or for any precursor on a layer. Our oxidised TiN ends in a closed, ordered layer, in which each O is bonded to three Ti, with no terminal OH or open Ti. In r²SCAN+rVV10 at 250 °C, eight inhibitors reacted 3 to 26 decades more slowly on it than on our amorphous TiO₂, so a real, disordered oxide on TiN may be far more reactive. The SiO₂ slab isn't in its lowest form. The values here count from the slab as it was prepared, unless they say otherwise.", "definitions": "Energies are electronic ones, in eV, with no zero-point term. A binding energy, a top and a reaction energy count from the surface and the molecule apart, and are negative where they lie lower. A reaction's top is its highest saddle, or what stands in for one, and its products may lie higher still. Its barrier is that top above the whole molecule's bound state, as it's given. No barrier was searched between that state and the gas or a path's start, so the desorption barrier is taken as the binding's size. A reaction's values are those of the site where its path was followed, and its product may lie lower at another. A table of the fastest reaction's rates takes each method's own fastest at each temperature. A star marks what is bound to the surface, and ·H a molecule or ligand that has taken up a hydrogen.", "rates": {"about": "Rates are by transition-state theory, from each named method's energies on r²SCAN+rVV10's structures, with a value for each temperature. The spread is the range of the methods' logarithms. rev-vdW-DF2 and optB88-vdW are close kin, so their agreement shows little. Gases are ideal, with their translation, rigid rotation, symmetry number and spin. Calculated vibrations are r²SCAN+rVV10's harmonic ones, of the whole molecule and of the surface's light atoms that it engages. A small imaginary one counts as real, and any under 50 cm⁻¹ is raised to that. Estimated vibrations come from a rule of ours, which turns a gas's rigid motions into soft vibrations and is fitted to calculated ones, so their prefactors are only typical ones. On 919 calculated states, most of them outside that fit, it misses the free energy's thermal part by 12% on average (about 13-fold in a rate at 280 °C), and by far more with bulky ligands, so it's shifted to match a like calculated state where there is one. Every site is taken to cover 0.2 nm², to match the calculated one, to ignore its neighbours and to trap each molecule that strikes it while it's empty. Desorption follows from that by detailed balance. “At once” marks a constant over kT/h, about 10¹³ s⁻¹, where this theory fails and no spread is given. A reaction's rate is how fast an unreacted site is converted for good, if that were its only reaction. A product can fall back until its by-product leaves, or until a further step uses it up, which is assumed to take a second. Only the time that a site spends unreacted is counted, so a rate can exceed that step's. A reaction with no barrier, whose product lies below the bound molecule, is taken straight from the gas, with no wait as that molecule, so its rate is an upper limit. The rate includes the wait for a molecule, so it can't exceed the collisions, and methods that all reach that limit may still differ on the barrier. Tunnelling, other conformers and a weakly bound molecule's free gliding are left out, so the spread isn't the whole error. These are single steps on an ideal face, and not rates of growth.", "celsius": [150, 250, 350], "pressures_Pa": {"precursor": 10, "co-reactant": 100}}, "surfaces": {"oxidised TiN": {"is": "TiN(111), with a full layer of O in the places of the next N, and H on one O in three", "note": "The full, ordered layer is an idealised ending.", "work_function_eV": {"r²SCAN+rVV10": 3.53}}, "SiO₂": {"is": "amorphous SiO₂ with 4.1 OH per nm²", "note": "This is one patch of 1.5 nm² of one glass, whose sites differ from each other and from other patches'. It has strained small rings, and hollows about 5 Å deep.", "slab's_band_edges_from_the_vacuum_eV": {"r²SCAN+rVV10": {"highest_filled": -8.15, "lowest_empty": -1.93}, "HSE06-D3(BJ)": {"highest_filled": -9.09, "lowest_empty": -1.75}}}}, "precursor_on_the_clean_surfaces": {"oxidised TiN": {"cell": "0.93 nm², 112 atoms before the gas, 3×3 k-points and 540 eV", "doubts": ["Some of these results are doubtful; see the notes after them."], "whole_molecule": {"held_by": "1 hydrogen bond between its N and the face's H", "shortest_distances_Å": {"its N to the face's H": 1.73}, "bader_charge_of_the_bound_molecule_e": 0.18, "binding_energy_eV": {"r²SCAN+rVV10": -1.16, "rev-vdW-DF2": -1.02, "optB88-vdW": -1.32, "spread": "0.30 eV (26%)"}, "vibrations": "calculated", "desorption": {"log10_prefactor_per_second_at_250_C": 18.0, "log10_rate_constant_per_second": {"r²SCAN+rVV10": [5.2, 7.7, 9.3], "rev-vdW-DF2": [6.9, 9.0, 10.4], "optB88-vdW": [3.3, 6.1, 8.0], "spread": [3.6, 2.9, 2.4]}}}, "fastest_reaction_by_r²SCAN+rVV10_at_250_C": {"equation": "O–H* + Mo(NMe₂)₄ → O–Mo(NMe₂)₃* + HNMe₂", "doubts": ["Some of these results are doubtful; see the notes after them."], "sort": "exchange of its NMe₂ with the face's O–H", "lengths_at_its_top_Å": {"O–H, parting": 2.23, "H–N, forming": 1.02, "Mo–O, forming": 3.18}, "barrier_eV": {"r²SCAN+rVV10": 0.08, "rev-vdW-DF2": 0.17, "optB88-vdW": 0.07, "spread": "0.10 eV"}, "top_eV": {"r²SCAN+rVV10": -1.08, "rev-vdW-DF2": -0.85, "optB88-vdW": -1.25, "spread": "0.40 eV (37%)"}, "reaction_energy_with_the_by_product_in_the_gas_eV": {"r²SCAN+rVV10": -1.8, "rev-vdW-DF2": -1.59, "optB88-vdW": -1.86, "spread": "0.27 eV (15%)"}, "vibrations": "calculated and estimated", "log10_prefactor_per_second_at_250_C": 9.9, "notes_on_the_results": {"doubts": ["A constrained structure stands in for its transition state, so its rate is rough."]}}, "log10_rate_of_the_fastest_reaction_per_site_per_second": {"r²SCAN+rVV10": [4.2, 4.1, 3.5], "rev-vdW-DF2": [4.1, 2.9, 1.8], "optB88-vdW": [4.2, 4.1, 4.1], "spread": [0.1, 1.2, 2.3]}, "notes_on_the_results": {"doubts": ["The search for poses also met a reacted state (Mo(NMe₂)₄ → MoC₈H₂₄N₄(H₃)*, with what it took from the face in brackets) at about -2.2 eV in r²SCAN+rVV10, below the bound molecule and every product on the surface that is given. No path to it is given, so the molecule may be held more firmly than these values and rates suggest."]}}, "SiO₂": {"cell": "1.45 nm², 101 atoms before the gas, 1×1 k-points and 540 eV", "whole_molecule": {"held_by": "2 hydrogen bonds between its N and the face's H", "shortest_distances_Å": {"its N to the face's H": 1.6}, "bader_charge_of_the_bound_molecule_e": 0.19, "binding_energy_eV": {"r²SCAN+rVV10": -1.38, "rev-vdW-DF2": -1.27, "optB88-vdW": -1.58, "HSE06-D3(BJ)": -1.42, "ωB97M-V": -1.3, "spread": "0.31 eV (22%)"}, "vibrations": "calculated", "desorption": {"log10_prefactor_per_second_at_250_C": 19.6, "log10_rate_constant_per_second": {"r²SCAN+rVV10": [4.1, 7.1, 9.1], "rev-vdW-DF2": [5.4, 8.1, 10.0], "optB88-vdW": [1.8, 5.2, 7.5], "HSE06-D3(BJ)": [3.7, 6.7, 8.8], "ωB97M-V": [5.1, 7.9, 9.8], "spread": [3.6, 2.9, 2.5]}}}, "fastest_reaction_by_r²SCAN+rVV10_at_250_C": {"equation": "O–H* + Mo(NMe₂)₄ → O–Mo(NMe₂)₃* + HNMe₂", "doubts": ["Some of these results are doubtful; see the notes after them."], "sort": "exchange of its NMe₂ with the face's O–H", "reaction_energy_with_the_by_product_in_the_gas_eV": {"r²SCAN+rVV10": -1.19, "rev-vdW-DF2": -1.06, "optB88-vdW": -1.35, "HSE06-D3(BJ)": -1.28, "ωB97M-V": -1.29, "spread": "0.29 eV (24%)"}, "desorption_barrier_of_the_by_product_eV": {"r²SCAN+rVV10": 0.58, "rev-vdW-DF2": 0.45, "optB88-vdW": 0.6, "HSE06-D3(BJ)": 0.39, "ωB97M-V": 0.6, "spread": "0.21 eV (36%)"}, "vibrations": "calculated", "notes_on_the_results": {"doubts": ["No barrier was found on the path to its product, so its rate is an upper limit."]}}, "log10_rate_of_the_fastest_reaction_per_site_per_second": {"r²SCAN+rVV10": [4.2, 4.1, 4.1], "rev-vdW-DF2": [4.2, 4.1, 4.1], "optB88-vdW": [4.2, 4.1, 4.1], "HSE06-D3(BJ)": [4.2, 4.1, 4.1], "ωB97M-V": [4.2, 4.1, 4.1], "spread": [0.0, 0.0, 0.0]}}}, "co_reactant_on_the_clean_surface": {"oxidised TiN": {"cell": "0.93 nm², 112 atoms before the gas, 3×3 k-points and 540 eV", "whole_molecule": {"held_by": "no bond or hydrogen bond, going by distances", "shortest_distances_Å": {"its H to the face's H": 2.23}, "bader_charge_of_the_bound_molecule_e": 0.0, "binding_energy_eV": {"r²SCAN+rVV10": -0.08, "rev-vdW-DF2": -0.08, "optB88-vdW": -0.1, "spread": "0.02 eV"}, "vibrations": "calculated", "desorption": {"log10_prefactor_per_second_at_250_C": 12.7, "log10_rate_constant_per_second": {"r²SCAN+rVV10": [12.8, 12.8, 12.8], "rev-vdW-DF2": [12.8, 12.8, 12.8], "optB88-vdW": [12.6, 12.6, 12.6], "spread": [0.2, 0.2, 0.2]}}}, "fastest_reaction_by_r²SCAN+rVV10_at_250_C": {"equation": "OH* + H₂ → H* + H₂O", "sort": "condensation of its H–H with the face's O–H group", "lengths_at_its_top_Å": {"H–H, parting": 1.14, "H–O, forming": 1.04, "Ti–H, forming": 1.76}, "barrier_eV": {"r²SCAN+rVV10": 2.64, "rev-vdW-DF2": 2.62, "optB88-vdW": 2.71, "spread": "0.09 eV (3%)"}, "top_eV": {"r²SCAN+rVV10": 2.56, "rev-vdW-DF2": 2.54, "optB88-vdW": 2.6, "spread": "0.06 eV (2%)"}, "reaction_energy_with_the_by_product_in_the_gas_eV": {"r²SCAN+rVV10": 1.66, "rev-vdW-DF2": 1.53, "optB88-vdW": 1.62, "spread": "0.13 eV (8%)"}, "desorption_barrier_of_the_by_product_eV": {"r²SCAN+rVV10": 0.65, "rev-vdW-DF2": 0.59, "optB88-vdW": 0.62, "spread": "0.06 eV (9%)"}, "vibrations": "calculated", "log10_prefactor_per_second_at_250_C": 10.5}, "log10_rate_of_the_fastest_reaction_per_site_per_second": {"r²SCAN+rVV10": [-27.7, -21.6, -17.6], "rev-vdW-DF2": [-27.4, -21.4, -17.4], "optB88-vdW": [-28.1, -22.0, -17.9], "spread": [0.7, 0.6, 0.5]}, "other_reactions": [{"equation": "H₂ → H* + H*", "r²SCAN+rVV10": {"top_eV": 2.7, "reaction_energy_eV": 1.2}}]}}, "co_reactant_on_what_the_precursor_leaves_at_250_C": {"oxidised TiN": {"the_fragment": "It's the product of O–H* + Mo(NMe₂)₄ → O–Mo(NMe₂)₃* + HNMe₂. The fragment is taken as given. By r²SCAN+rVV10 at 250 °C and 10 Pa it forms at 10^4.1 s⁻¹ for each site. That first reaction has doubts of its own. An atom that is called the face's may be the fragment's.", "cell": "0.93 nm², 139 atoms before the gas, 3×3 k-points and 540 eV", "whole_molecule": {"held_by": "no bond or hydrogen bond, going by distances", "shortest_distances_Å": {"its H to the face's O": 2.4}, "bader_charge_of_the_bound_molecule_e": 0.0, "binding_energy_eV": {"r²SCAN+rVV10": -0.12, "rev-vdW-DF2": -0.13, "optB88-vdW": -0.16, "spread": "0.04 eV (33%)"}, "vibrations": "calculated", "desorption": {"log10_prefactor_per_second_at_250_C": 13.2, "log10_rate_constant_per_second": {"r²SCAN+rVV10": [12.8, 12.9, 12.9], "rev-vdW-DF2": [12.7, 12.8, 12.9], "optB88-vdW": [12.3, 12.5, 12.6], "spread": [0.5, 0.4, 0.3]}}}, "fastest_reaction_by_r²SCAN+rVV10_at_250_C": {"equation": "Mo(NMe₂)₃* + H₂ → MoH(NMe₂)₂* + HNMe₂", "sort": "transfer of its hydrogen to the fragment's NMe₂", "lengths_at_its_top_Å": {"H–H, parting": 0.93, "H–N, forming": 1.39, "Mo–H, forming": 1.98}, "barrier_eV": {"r²SCAN+rVV10": 1.73, "rev-vdW-DF2": 1.68, "optB88-vdW": 1.76, "spread": "0.08 eV (5%)"}, "top_eV": {"r²SCAN+rVV10": 1.6, "rev-vdW-DF2": 1.56, "optB88-vdW": 1.6, "spread": "0.04 eV (3%)"}, "reaction_energy_with_the_by_product_in_the_gas_eV": {"r²SCAN+rVV10": 0.6, "rev-vdW-DF2": 0.47, "optB88-vdW": 0.64, "spread": "0.17 eV (28%)"}, "desorption_barrier_of_the_by_product_eV": "The products lie under 0.1 eV higher apart than where the path ended, which may be a strained state.", "vibrations": "calculated", "log10_prefactor_per_second_at_250_C": 11.1}, "log10_rate_of_the_fastest_reaction_per_site_per_second": {"r²SCAN+rVV10": [-15.7, -12.0, -9.4], "rev-vdW-DF2": [-15.1, -11.5, -9.0], "optB88-vdW": [-15.7, -11.9, -9.4], "spread": [0.6, 0.5, 0.4]}}, "SiO₂": {"the_fragment": "It's the product of O–H* + Mo(NMe₂)₄ → O–Mo(NMe₂)₃* + HNMe₂. The fragment is taken as given. By r²SCAN+rVV10 at 250 °C and 10 Pa it forms at 10^4.1 s⁻¹ for each site. An atom that is called the face's may be the fragment's.", "cell": "1.45 nm², 128 atoms before the gas, 1×1 k-points and 540 eV", "doubts": ["Some of these results are doubtful; see the notes after them."], "whole_molecule": {"held_by": "2 bonds between its H and the face's Mo", "shortest_distances_Å": {"its H to the face's Mo": 1.76}, "its_most_stretched_bond": "H–H, by 23%", "bader_charge_of_the_bound_molecule_e": -0.16, "binding_energy_eV": {"r²SCAN+rVV10": -0.18, "rev-vdW-DF2": -0.11, "optB88-vdW": -0.09, "HSE06-D3(BJ)": 0.1, "ωB97M-V": 0.13, "spread": "0.31 eV (172%)"}, "vibrations": "calculated", "desorption": {"log10_rate_constant_per_second": {"r²SCAN+rVV10": ["at once", "at once", "at once"], "rev-vdW-DF2": ["at once", "at once", "at once"], "optB88-vdW": ["at once", "at once", "at once"], "HSE06-D3(BJ)": ["at once", "at once", "at once"], "ωB97M-V": ["at once", "at once", "at once"]}}}, "fastest_reaction_by_r²SCAN+rVV10_at_250_C": {"equation": "Mo(NMe₂)₃* + H₂ → MoH(NMe₂)₂* + HNMe₂", "sort": "transfer of its hydrogen to the fragment's NMe₂", "lengths_at_its_top_Å": {"H–H, parting": 1.09, "H–N, forming": 1.28, "Mo–H, forming": 1.83}, "barrier_eV": {"r²SCAN+rVV10": 1.02, "rev-vdW-DF2": 1.05, "optB88-vdW": 1.08, "HSE06-D3(BJ)": 0.81, "ωB97M-V": 0.79, "spread": "0.29 eV (28%)"}, "top_eV": {"r²SCAN+rVV10": 0.84, "rev-vdW-DF2": 0.93, "optB88-vdW": 0.99, "HSE06-D3(BJ)": 0.91, "ωB97M-V": 0.92, "spread": "0.15 eV (18%)"}, "reaction_energy_with_the_by_product_in_the_gas_eV": {"r²SCAN+rVV10": 0.84, "rev-vdW-DF2": 0.89, "optB88-vdW": 0.98, "HSE06-D3(BJ)": 0.77, "ωB97M-V": 0.74, "spread": "0.24 eV (29%)"}, "desorption_barrier_of_the_by_product_eV": {"r²SCAN+rVV10": 0.76, "rev-vdW-DF2": 0.66, "optB88-vdW": 0.7, "HSE06-D3(BJ)": 0.56, "ωB97M-V": 0.8, "spread": "0.24 eV (32%)"}, "vibrations": "calculated", "log10_prefactor_per_second_at_250_C": 13.8}, "log10_rate_of_the_fastest_reaction_per_site_per_second": {"r²SCAN+rVV10": [-6.8, -4.7, -3.3], "rev-vdW-DF2": [-8.0, -5.7, -4.2], "optB88-vdW": [-8.6, -6.2, -4.6], "HSE06-D3(BJ)": [-7.6, -5.4, -3.9], "ωB97M-V": [-7.8, -5.6, -4.1], "spread": [1.8, 1.5, 1.3]}, "notes_on_the_results": {"doubts": ["The bound molecule has a bond far longer than in the gas (H–H, by 23%), so it's only loosely called whole.", "D3's coefficients for Mo switch near these structures, by a step of about 0.09 eV for each such atom, so HSE06-D3(BJ)'s values are less sure."]}}}, "comparison": {"about": "These are calculated steps on ideal slabs, and no forecast of whether or where a film grows, even where the methods agree. A rule that we built on such steps called 22 of 50 published cases of selective deposition rightly (44%), where always saying “no selectivity” gets 25. What follows comes from the same states as the rates above. The precursor's uptake is how often an empty site gains it for at least a second. Where the bound molecule stays that long, every collision is assumed to count, less any that a calculated saddle before that state turns back. Otherwise it's the collisions times the chance of its likeliest reaction that leaves its central atom there. It has a range where a product can fall back or carry that atom off, or where the whole molecule, if it ignored its neighbours, would fill most sites but leaves within a second, as the further step that uses that state up takes a second or no time. Where r²SCAN+rVV10 has a by-product leave within that second, its calculated exit is the further step, and gives no range.", "log10_of_the_precursor's_uptake_on_oxidised TiN_over_that_on_SiO₂": {"r²SCAN+rVV10": [0.0, 0.0, -0.6], "rev-vdW-DF2": [-0.1, -1.3, -2.3], "optB88-vdW": [0.0, 0.0, 0.0], "spread": [0.1, 1.3, 2.3]}, "at_250_C": "By r²SCAN+rVV10, on oxidised TiN the precursor is taken up by reacting (O–H* + Mo(NMe₂)₄ → O–Mo(NMe₂)₃* + HNMe₂), at very roughly 10^4 s⁻¹. On oxidised TiN the top is no saddle, so the rate is rough. On SiO₂ the precursor is taken up by reacting (O–H* + Mo(NMe₂)₄ → O–Mo(NMe₂)₃* + HNMe₂), at about 10^4 s⁻¹. On SiO₂ DFT didn't search for a barrier on the way to that path's start, so the rate may be too high. Its calculated uptake is within tenfold on the two by r²SCAN+rVV10 and optB88-vdW, but at least tenfold faster on SiO₂ by rev-vdW-DF2. It's over 1 s⁻¹ on both by all 3 methods."}, "run_times": {"about": "Measured hours of all the calculations that this pair draws on, most of which other records share. A card is a GPU.", "programs": ["dft", "dft", "PET-MAD-S 1.6.0", "simple-dftd3 1.7"], "r²SCAN+rVV10": {"core_hours": 1381.02}, "rev-vdW-DF2": {"core_hours": 48.04}, "optB88-vdW": {"core_hours": 51.45}, "HSE06-D3(BJ)": {"core_hours": 20.15, "card_hours": 0.04}, "ωB97M-V": {"core_hours": 35.13, "card_hours": 0.09}, "searches, and other runs": {"core_hours": 210.03, "card_hours": 0.1}}}